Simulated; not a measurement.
{"formula": "Na3Y2MoO6", "space_group": "C2/m", "property": "refractive index and optical absorption", "method": {"name": "r²SCAN+U by independent particles, moved to HSE06's gap, without excitons, local fields, phonons or spin–orbit coupling", "program": "dft", "known_error": "We have no test on magnets, and in our tests on 54 other crystals with direct gaps over 1.2 eV, it missed the refractive index measured below the gap by 3% on average."}, "notes": ["In a magnet one shift for all transitions is crude, and those within an ion's own shell, which colour many such crystals, are missing.", "The onsets share the error of HSE06's gap. In our one test on a magnet of a 4d or 5d metal HSE06's gap was about 2 eV wider than the measured one, and in 44 magnetic insulators of 3d metals it missed by 0.7 eV on average.", "The remaining notes are on the crystal's structure and ground state.", "The gap in r²SCAN+U may be too narrow, but a U on Mo or W can also open a gap in a crystal that is really a metal.", "r²SCAN+U can choose the wrong magnetic order, or give one to a crystal that really has none."], "caution": "Some of these results are doubtful; see the notes after them.", "values": {"refractive_index_at_long_wavelengths": 1.94, "electronic_permittivity": 3.78, "refractive_index_at_589_nm": 1.99, "refractive_index_at_589_nm_by_polarisation": {"perpendicular to the ab plane": 1.91, "along a": 2.04, "along b": 2.04}, "birefringence_at_long_wavelengths": 0.115, "birefringence_at_589_nm": 0.129, "abbe_number": 26, "onset_of_direct_absorption_at_1_per_μm_eV": 4.05, "onset_above_band_gap_eV": 0.78, "onset_of_direct_absorption_at_10_per_μm_eV": 5.25, "direct_absorption_at_589_nm_per_μm": 0, "efficiency_of_an_ideal_solar_cell_0.5_μm_thick_by_direct_absorption_percent": 0.7}, "structure": {"cell": {"a": 5.751, "b": 9.965, "c": 5.795, "beta": 109.12}, "sites": [["Na", "2a", 0, 0, 0], ["Na", "4g", 0, 0.3407, 0], ["Y", "4h", 0, 0.167, 0.5], ["Mo", "2d", 0, 0.5, 0.5], ["O", "4i", 0.2471, 0, 0.712], ["O", "8j", 0.2321, 0.3388, 0.714]], "relaxed_in": "r²SCAN+U (U = 2.7 eV on Mo)", "starting_structure": "a calculated one from the Alexandria database"}, "ground_state": {"method": "r²SCAN+U", "program": "dft", "energy_above_hull_meV_per_atom": 22, "magnetic_order": "antiferromagnetic"}, "notes_on_the_results": {"notes": ["Every transition is moved down by 0.20 eV, which makes the least direct gap 3.27 eV, as in HSE06. That is also its band gap, to within 0.02 eV.", "The transition across r²SCAN+U's least direct gap is forbidden or nearly so: its Kane energy 2|p|²/m is under 0.01 eV. The first transition at that point whose mean Kane energy is 1 eV or more lies 1.99 eV higher.", "Direct absorption that is under 1 per μm, but can still matter in a thick piece, begins at the least direct gap of 3.27 eV.", "Some polarisation reaches 1 per μm at 3.54 eV, and at 4.12 eV all of them do, a spread of 0.58 eV. The first polarisation lies at 29° from c and the last at 16° from c, 46° apart. In between, the strongest absorption falls back to 1.1 per μm, at 4.04 eV.", "Up to 10 eV, the mean ε₂, smoothed by 0.1 eV, has peaks of 0.76 at 4.4 eV, 4.9 at 6.9 eV and 4.6 at 7.7 eV.", "HSE06 can hold up moments and open a false gap in a compound of a 4d or 5d metal that is really a metal, as many ruthenates and molybdates are."]}, "run_times": {"this_property": ["HSE06 single point with band energies (24 atoms, 24 k-points, bands at 3 k-points, spin-polarised): 44 s on 16 vCPUs (Intel Xeon).", "PBEsol+U single point (24 atoms, 12 k-points, spin-polarised): 6 s on 4 vCPUs (AMD EPYC).", "HSE06 single point (24 atoms, 24 k-points, spin-polarised): 22 s on 16 vCPUs (AMD EPYC).", "r²SCAN+U single point with independent-particle optics (24 atoms, 147 k-points, 198 bands, k·p interpolation between the k-points, spin-polarised): 2.1 min on 16 vCPUs (Intel Xeon).", "r²SCAN+U single point with independent-particle optics (24 atoms, 147 k-points, 1 k-point for the optics, 67 empty bands, spin-polarised): 70 s on 16 vCPUs (Intel Xeon).", "Together these used 71 vCPU-minutes."]}}